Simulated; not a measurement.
{"formula": "Rb2GeBr5Cl", "space_group": "I4mm", "property": "orbital make-up of the electronic states", "method": {"name": "r²SCAN+rVV10, with Löwdin's projections of the states", "program": "our DFT code", "known_error": "In our tests on 61 crystals, our DFT code and VASP agreed within 0.05 eV on a centre and 1 point on a share nine times in ten, but another choice of orbitals often changes a share by 10 to 60% of itself, and typically moves a centre by 0.1 eV, or by 0.3 for an early metal's d and 0.7 for a metal's p."}, "notes": ["Our DFT code projects the states on free atoms' orbitals, made orthogonal by Löwdin's method, and our own script averages over energy, so counts and shares are approximate.", "A shell's centre is the mean energy of the middle 80% of its filled states, over all its element's atoms, and its marks are the means around their 10% and 90% points. Its count includes its share of the bonds, so a formally empty shell has one too.", "Energies are from the valence-band top, and states are counted down to −17 eV. A shell may have gaps between its marks, so its centre is a mean and needn't be a level. Weight in a distant band can pull a mark far out, and the centre too.", "The shares of the highest filled and the lowest empty state are means over any states that are degenerate with them. Those within 0.3 eV can differ, since a flatter band nearby can outweigh that state.", "The rest of the states lies in shells that aren't named, such as most elements' outer s, or in no orbital, as between the atoms. Most metals' empty p shells aren't projected on, so their neighbours' counts and shares take in part of that weight.", "These states are calculated without spin–orbit coupling, which would split Br 4p and Rb 4p."], "caution": "The crystal's structure or ground state is in some doubt; see the notes after the results.", "values": {"filled_shells": {"Rb 4p": {"electrons_per_atom": 6.0, "centre_eV": -9.31, "lower_mark_eV": -9.4, "upper_mark_eV": -9.3}, "Ge 4s": {"electrons_per_atom": 1.2, "centre_eV": -8.97, "lower_mark_eV": -15.2, "upper_mark_eV": -7.6}, "Ge 4p": {"electrons_per_atom": 2.1, "centre_eV": null, "lower_mark_eV": null, "upper_mark_eV": -3.4}, "Br 4p": {"electrons_per_atom": 5.4, "centre_eV": -1.53, "lower_mark_eV": -3.7, "upper_mark_eV": -0.4}, "Cl 3p": {"electrons_per_atom": 5.5, "centre_eV": -2.13, "lower_mark_eV": -4.2, "upper_mark_eV": -0.9}}, "shares_within_0.3_eV_of_the_valence_band_top_percent": {"Br 4p": 95, "Cl 3p": 4}, "shares_within_0.3_eV_of_the_conduction_band_bottom_percent": {"Br 4p": 49, "Ge 4s": 35, "Cl 3p": 8, "Ge 4p": 1, "the rest": 7}, "shares_of_the_highest_filled_state_percent": {"Br 4p": 100}, "shares_of_the_lowest_empty_state_percent": {"Br 4p": 48, "Ge 4s": 36, "Cl 3p": 8, "the rest": 8}}, "structure": {"cell": {"a": 7.309, "c": 10.26}, "sites": [["Rb", "4b", 0, 0.5, 0], ["Ge", "2a", 0, 0, 0.2483], ["Br", "2a", 0, 0, 0.4913], ["Br", "8c", 0.2407, 0.2407, 0.2493], ["Cl", "2a", 0, 0, 0.0227]], "relaxed_in": "r²SCAN+rVV10", "starting_structure": "a calculated one from the Alexandria database"}, "ground_state": {"method": "r²SCAN+rVV10", "program": "our DFT code", "energy_above_hull_meV_per_atom": 4, "magnetic_order": "none"}, "notes_on_the_results": {"notes": ["Part of Ge 4p lies far down, among the s bands, which pull its lower mark down to −14.2 eV, and can pull its centre too, which comes out at −6.43 eV, so neither is given as a value.", "The highest energy at which Rb 4p holds most of the states is −9.28 eV, and the next band begins 1.30 eV above that.", "The remaining notes are on the crystal's structure and ground state.", "At its size, the gap in r²SCAN+rVV10 is typically 20 to 40% too narrow, by our tests, and can be under half the real one."]}, "run_times": {"this_property": ["Our DFT code, r²SCAN+rVV10 single point with density of states (9 atoms, 6×6×6 k-mesh, 11×11×11 k-mesh for the density of states): 19 s on 16 vCPUs (Intel Xeon)."]}}